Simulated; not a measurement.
{"formula": "GdAu3Al7", "space_group": "R-3c", "property": "orbital make-up of the electronic states", "method": {"name": "r²SCAN, with Löwdin's projections of the states", "program": "our DFT code", "known_error": "In our tests on 61 crystals, our DFT code and VASP agreed within 0.05 eV on a centre and 1 point on a share nine times in ten, but another choice of orbitals often changes a share by 10 to 60% of itself, and typically moves a centre by 0.1 eV, or by 0.3 for an early metal's d and 0.7 for a metal's p."}, "notes": ["Our DFT code projects the states on free atoms' orbitals, made orthogonal by Löwdin's method, and our own script averages over energy, so counts and shares are approximate.", "A shell's centre is the mean energy of the middle 80% of its filled states, over all its element's atoms, and its marks are the means around their 10% and 90% points. Its count includes its share of the bonds, so a formally empty shell has one too.", "r²SCAN puts Gd's filled 4f states about 3 eV too high, and its empty ones too low.", "Energies are from the Fermi level, and states are counted down to −12 eV, or −17 for Gd 5d and Al 3p. A shell may have gaps between its marks, so its centre is a mean and needn't be a level. Weight in a distant band can pull a mark far out, and the centre too.", "Densities of states are of both spins, and are converged to about 5%, except beside narrow peaks and in dips. Those at the Fermi level are averaged over about 0.1 eV, so beside a steep edge they take in its tail.", "The rest of the states lies in shells that aren't named, such as most elements' outer s, or in no orbital, as between the atoms. Most metals' empty p shells aren't projected on, so their neighbours' counts and shares take in part of that weight.", "The d shell of Gd is wide enough to take in part of the neighbours' states, so its weight in the filled states and at the Fermi level can be too high.", "These states are calculated without spin–orbit coupling, which would split Au 5d and Gd 4f.", "The remaining notes are on the crystal's structure and ground state.", "r²SCAN can choose the wrong magnetic order in a metal."], "caution": "The crystal's structure or ground state is in some doubt; see the notes after the results.", "values": {"filled_shells": {"Gd 5d": {"electrons_per_atom": 2.3, "centre_eV": -2.55, "lower_mark_eV": -7.0, "upper_mark_eV": -0.5}, "Gd 4f": {"electrons_per_atom": 7.0, "centre_eV": -5.53, "lower_mark_eV": -5.7, "upper_mark_eV": -5.4}, "Au 5d": {"electrons_per_atom": 9.5, "centre_eV": -6.12, "lower_mark_eV": -7.1, "upper_mark_eV": -4.7}, "Al 3p": {"electrons_per_atom": 2.2, "centre_eV": -3.81, "lower_mark_eV": -8.2, "upper_mark_eV": -0.8}}, "states_at_the_fermi_level_per_eV_per_atom": 0.18, "mean_states_per_eV_per_atom_in_ranges_from_the_fermi_level": {"−1.5 to 0 eV": 0.4, "−0.3 to 0 eV": 0.23, "0 to 0.3 eV": 0.15, "0 to 1.5 eV": 0.32}, "shares_at_the_fermi_level_percent": {"Al 3p": 54, "Gd 5d": 15, "Au 5d": 5, "Gd 4f": 1, "the rest": 25}, "states_at_the_fermi_level_per_eV_per_atom_of_its_element": {"Gd 5d": 0.29, "Gd 4f": 0.029, "Au 5d": 0.036, "Al 3p": 0.15}}, "structure": {"cell": {"a": 8.07, "c": 20.997}, "sites": [["Gd", "6b", 0, 0, 0], ["Au", "18e", 0.3238, 0, 0.25], ["Al", "6a", 0, 0, 0.25], ["Al", "36f", 0.0102, 0.2049, 0.137]], "relaxed_in": "r²SCAN", "starting_structure": "a measured one from the Crystallography Open Database"}, "ground_state": {"method": "r²SCAN", "program": "our DFT code", "energy_above_hull_meV_per_atom": 2, "magnetic_order": "antiferromagnetic", "kind_of_order_is_decided_in_this_method": false}, "notes_on_the_results": {"notes": ["Within 1.5 eV of the Fermi level the density of states, per eV and atom and averaged over about 0.1 eV, is highest (1.96) at the upper end of that range. Within 1.5 eV of the Fermi level it is lowest (0.072) at +0.60 eV.", "The remaining notes are on the crystal's structure and ground state.", "The magnetic order is undecided, since the lowest states are too close to rank with confidence."]}, "run_times": {"this_property": ["Our DFT code, r²SCAN single point with density of states (44 atoms, 75 k-points, 384-point k-mesh for the density of states, spin-polarised): 7.2 min on 16 vCPUs (AMD EPYC)."]}}